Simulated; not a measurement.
{"formula": "SrMnS2", "space_group": "P2_1/c", "property": "electric field gradients and quadrupole couplings", "method": {"name": "r²SCAN", "program": "dft", "known_error": "In our tests on 74 crystals, none a known magnet or with a U, 83 quadrupole couplings lay typically 10% from the measured ones, but small ones can be far off, and in four salts with nearly degenerate d orbitals Fe's Mössbauer splittings were mostly 1.6 to 3 times too large."}, "notes": ["The gradients are for atoms at rest. Vzz is the tensor's principal value of largest size. A coupling is the size of eQVzz/h, for the isotope's tabulated quadrupole moment Q (Stone, IAEA, INDC(NDS)-0833, 2021). A site's number counts its element's sites in the structure's order.", "The gradients are those of the magnetic state, whose order, uneven filling of the orbitals or slight distortion can give a site a gradient or an asymmetry that the structure's symmetry forbids. Where it makes a site's atoms differ, the largest is given. An NQR line leaves out the hyperfine field of that order, which would split it.", "The remaining notes are on the crystal's structure and ground state.", "A non-collinear magnetic order, of which none was calculated, may be lower.", "r²SCAN can choose the wrong magnetic order, or give one to a crystal that really has none."], "caution": "The crystal's structure or ground state is in some doubt; see the notes after the results.", "structure": {"cell": {"a": 7.011, "b": 7, "c": 7.938, "beta": 106.7}, "sites": [["Sr", "4e", 0.2337, 0.2258, 0.0584], ["Mn", "4e", 0.2382, 0.748, 0.3108], ["S", "4e", 0.0031, 0.0007, 0.2627], ["S", "4e", 0.4294, 0.7214, 0.6096]], "relaxed_in": "r²SCAN", "starting_structure": "a calculated one from the Alexandria database"}, "values": {"sites": {"Sr": {"Vzz_1e21_V_per_m2": 2.86, "asymmetry": 0.58, "isotope": "87Sr", "quadrupole_coupling_size_MHz": 21.1, "highest_NQR_line_MHz": 3.42}, "Mn": {"Vzz_1e21_V_per_m2": 2.14, "asymmetry": 0.3, "Vzz_axis": "at 41° to its shortest bond (to S)", "isotope": "55Mn", "quadrupole_coupling_size_MHz": 17.0, "highest_NQR_line_MHz": 5.03}, "S1": {"Vzz_1e21_V_per_m2": 3.29, "asymmetry": 0.07, "isotope": "33S", "quadrupole_coupling_size_MHz": 5.52, "highest_NQR_line_MHz": 2.76}, "S2": {"Vzz_1e21_V_per_m2": 3.0, "asymmetry": 0.74, "isotope": "33S", "quadrupole_coupling_size_MHz": 5.03, "highest_NQR_line_MHz": 2.74}}}, "ground_state": {"method": "r²SCAN", "program": "dft", "energy_above_hull_meV_per_atom": 31, "magnetic_order": "antiferromagnetic"}, "notes_on_the_results": {"notes": ["By Löwdin's projections, Mn's d orbitals hold 5.42 electrons, and dxy + dx²−y² − (dxz + dyz)/2 − dz² is +0.01, with z along the axis of Vzz. These counts move charge from anions to cations, so they compare only between sites with like neighbours, and to about 0.03 electron. A positive imbalance makes Vzz more positive, but uneven p orbitals, which aren't counted, often outweigh it.", "The remaining notes are on the crystal's structure and ground state.", "Without a U, the gap in r²SCAN of a compound with moments on an open d shell can be several times too narrow."]}, "run_times": {"this_property": ["r²SCAN single point with electric field gradients (32 atoms, 60 k-points, spin-polarised): 38 s on 16 vCPUs (AMD EPYC).", "r²SCAN single point (32 atoms, 60 k-points, spin-polarised): 54 s on 16 vCPUs (AMD EPYC).", "Together these used 25 vCPU-minutes."]}}